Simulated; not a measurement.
{"formula": "Ag2BiZnF8", "space_group": "P2/m", "property": "magnetic ordering temperature, exchange couplings and magnons", "method": {"name": "r²SCAN fit to collinear orders' energies, with a classical Monte Carlo", "program": "The DFT code and UppASD 6.0.2", "known_error": "Our tests had too few crystals with such spins to give its error."}, "notes": ["These values belong to the calculated collinear order, which may well not be the real one, and another order would have others.", "The couplings are from the energies of collinear orders, with the relaxed crystal held. 22 runs were made, in cells of up to 24 atoms. The k-meshes have 60 to 120 points.", "The Curie–Weiss temperature is much rougher than an ordering temperature, and can have the wrong sign where couplings compete.", "A coupling's neighbours are the number of such pairs that an atom of its first site has, on average.", "With the same couplings, quantum spins S would have mean-field and Curie–Weiss temperatures (S + 1)/S times as large as these classical ones.", "The values leave out spin–orbit coupling.", "The remaining notes are on the crystal's structure and ground state.", "r²SCAN can choose the wrong magnetic order, or give one to a crystal that really has none."], "caution": "Some of these results are doubtful; see the notes after them.", "structure": {"cell": {"a": 4.47, "b": 7.002, "c": 5.442, "beta": 96.62}, "sites": [["Ag", "2i", 0, 0.2665, 0], ["Bi", "1g", 0.5, 0, 0.5], ["Zn", "1h", 0.5, 0.5, 0.5], ["F", "2m", 0.0495, 0, 0.2465], ["F", "2n", 0.1122, 0.5, 0.275], ["F", "4o", 0.4127, 0.2672, 0.7218]], "relaxed_in": "r²SCAN", "starting_structure": "a calculated one from the Alexandria database"}, "values": {"curie_temperature_K": null, "mean_field_temperature_K": null, "curie_weiss_temperature_K": 221, "model_keeps_the_order": null, "magnon_bandwidth_meV": null, "mean_spins_with_what_they_induce_μB": {"Ag": 0.5}, "chief_couplings": [{"pair": "Ag–Ag", "distance_Å": 3.27, "neighbours": 1, "J_meV": 7.1}, {"pair": "Ag–Ag", "distance_Å": 3.73, "neighbours": 1, "J_meV": 55.6}, {"pair": "Ag–Ag", "distance_Å": 5.44, "neighbours": 2, "J_meV": 0.33}, {"pair": "Ag–Ag", "distance_Å": 6.35, "neighbours": 2, "J_meV": -0.31}, {"pair": "Ag–Ag", "distance_Å": 6.6, "neighbours": 2, "J_meV": -0.38}, {"pair": "Ag–Ag", "distance_Å": 7.0, "neighbours": 2, "J_meV": -2.5}]}, "ground_state": {"method": "r²SCAN", "program": "dft", "energy_above_hull_meV_per_atom": 78, "magnetic_order": "ferromagnetic", "kind_of_order_is_decided_in_this_method": false}, "notes_on_the_results": {"notes": ["They are fitted to E = −Σ J e·e over pairs of unit vectors, so a positive J favours parallel spins. There are 11 couplings, out to 7.4 Å, which take in those of longer bonds. Of the couplings, 5 are too small to tell from none, and taken as none. The fit misses the energies by 0.39 meV per spin, where those energies span 64 meV per spin. Divalent silver is like divalent copper, for which KCuF₃ came out over four times too warm, and it has hardly been tested here.", "All of one atom's couplings add up to: Ag +57.1 meV.", "Cooled in UppASD, the model ends in a spiral or canted state, 0.72 meV per spin below this order. That gain is 2.5% of the cooled state's energy. In that state the Ag–Ag pairs at 5.44 Å that are parallel in this order have a mean cosine of −1.00, and the Ag–Ag pairs at 6.60 Å that are parallel in this order have a mean cosine of −1.00. The gain is under twice what the fit misses its own energies by, so it doesn't show which state is really lower.", "In a classical Monte Carlo (UppASD) the cooled state orders at 9.6 K, against 226 K in mean field. Since that state isn't the collinear order that was calculated, neither of its temperatures is given as a value. In one direction its order has next to no stiffness, since its layers or chains are hardly coupled or since couplings cancel, and a lone layer or chain of such spins never quite orders. So the Monte Carlo's figure is only an estimate: the temperature at which the order spreads across the finite sample that was simulated, or across one of its layers. Whether and where the real crystal orders would depend on its anisotropy and on quantum fluctuations, which are left out.", "The remaining notes are on the crystal's structure and ground state.", "The magnetic order is undecided, since the lowest states are too close to rank with confidence.", "The gap depends on the order: in r²SCAN and on the same k-points, another state, with opposed spins and no net moment, has a gap that is 0.10 eV wider.", "Without a U, the gap in r²SCAN of a compound with moments on an open d shell can be several times too narrow."]}, "run_times": {"this_property": ["r²SCAN single point, 2 runs (12 atoms, 120 k-points, spin-polarised): 30 to 54 s each on 4 vCPUs (AMD EPYC).", "r²SCAN single point, 20 runs (24 atoms, spin-polarised): from 11 s to 25 s (both of those: 60 k-points) on 16 vCPUs (AMD EPYC), summing to 5.2 min.", "UppASD, classical Heisenberg Monte Carlo temperature scan with the model's ground state (2 spins and 10 couplings per cell, supercells of some thousands of spins): 67 s on 16 vCPUs (Intel Xeon).", "Together these used 1.8 vCPU-hours."]}}